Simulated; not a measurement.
{"formula": "CrH", "space_group": "P6_3/mmc", "property": "the elastic constants, and the bulk, shear and Young's moduli, in HSE06+D3", "method": {"name": "small strains in HSE06, starting from the crystal as relaxed in HSE06+D3", "program": "dft", "run_in": "HSE06+D3", "in_general": "The crystal is relaxed in HSE06, with D3 dispersion if its ground state is in HSE06+D3 or has layers, chains or molecules, and strained slightly along each independent direction, in its magnetic order. Each cell's atoms are relaxed on a coarse k-mesh, and r²SCAN's change of stress on a fine one corrects for that, except in magnetic, correlated or nearly gapless insulators. The moduli are Hill's means at 0 K. The DFT code relaxes the crystal and each strained cell's atoms, and gives the stresses. Our own scripts combine them and fit the constants.", "caveats": ["Those differ slightly, which adds to the error of any difference between the runs, and can by itself fail a check."]}, "values": {"bulk_modulus_in_HSE06+D3_in_GPa": 91, "shear_modulus_in_HSE06+D3_in_GPa": 84, "Young's_modulus_in_HSE06+D3_in_GPa": 193}, "structure": {"cell": {"a": 2.874, "c": 4.64}, "sites": [["Cr", "2c", "1/3", "2/3", 0.25], ["H", "2a", 0, 0, 0]], "relaxed_in": "HSE06+D3", "starting_structure": "a calculated one from the Alexandria database"}, "notes_on_the_results": {"notes": ["The DFT code strained the relaxed crystal in HSE06+D3. Its largest moment is 2.99 μB. Its stresses are corrected for a coarse k-mesh by runs of r²SCAN+rVV10. r²SCAN+rVV10 has next to no gap there, so a second coarse mesh checks that correction.", "Elastic constants in GPa (atoms relaxed under strains of about 2%, x along a and y in the plane of a and b, averaged over magnetic domains): C₁₁ = 213, C₁₂ = 29.2, C₁₃ = 37.9, C₃₃ = 183, C₄₄ = 81.9.", "A polycrystal, by Hill's mean: bulk modulus 90.9 GPa, shear modulus 84.5 GPa, Young's modulus 193 GPa, Poisson's ratio 0.15.", "With 300 k-points on the coarse mesh in place of 250, the bulk and shear moduli are 91.6 and 80.6 GPa, and single strains' stiffnesses move by up to 2%.", "Held at HSE06+D3's lattice and not its own, and with its atoms relaxed, r²SCAN+rVV10 gives a bulk modulus of 29.3 GPa and a shear modulus of 82.5 GPa."], "on_the_method": {"caveats": ["The DFT code strained the relaxed crystal in HSE06+D3. Its largest moment is 2.99 μB. Its stresses are corrected for a coarse k-mesh by runs of r²SCAN+rVV10.", "With 300 k-points on the coarse mesh in place of 250, the bulk and shear moduli are 91.6 and 80.6 GPa, and single strains' stiffnesses move by up to 2%."]}}, "run_times": {"this_calculation": ["r²SCAN+rVV10 relaxation in a fixed cell for the elastic constants, 7 runs (8 atoms, 5,040 k-points, spin-polarised, 4 steps): 2.9 to 11 min each on 16 vCPUs, summing to 48 min.", "HSE06+D3 relaxation in a fixed cell for the elastic constants, 7 runs (8 atoms, 250 k-points, spin-polarised, 4 steps): 2.4 to 12 min each on 16 vCPUs, summing to 48 min.", "r²SCAN+rVV10 single point for the elastic constants, 13 runs (8 atoms, spin-polarised): from 5 s (250 k-points) to 21 s (300 k-points) on 4 vCPUs, summing to 1.7 min.", "r²SCAN+rVV10 single point for the elastic constants, 7 runs (8 atoms, 5,040 k-points, spin-polarised): 65 s to 2.0 min each on 16 vCPUs, summing to 11 min.", "HSE06+D3 single point for the elastic constants, 6 runs (8 atoms, 300 k-points, spin-polarised): 88 s to 5.1 min each on 16 vCPUs, summing to 14 min.", "Together these used 32 vCPU-hours."]}}